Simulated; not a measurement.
{"formula": "EuScGe2O7", "space_group": "C2", "property": "effective masses", "method": {"name": "r²SCAN without spin–orbit coupling or phonons, as the bare bands' conductivity masses, averaged over each edge's carriers at 300 K", "program": "The DFT code and BoltzTraP2 26.3.1"}, "notes": ["A carrier's mass is the harmonic mean over directions.", "The distance to the next band is the least at one k-point, among the states within 0.1 eV of the edge.", "A density-of-states mass is that of one band with both spins which would hold as many carriers.", "Spin–orbit coupling on its heavy atoms can change the masses markedly.", "The moments are held in their order, which a real crystal may have lost at 300 K. Another order, even of nearly the same energy, can halve or double a heavy mass.", "Values are capped at 50 mₑ. A heavier mass is only rough, and the interpolation's noise can make it far too light.", "Coordinates of k are in the reciprocal axes of the conventional cell.", "The remaining notes are on the crystal's structure and ground state.", "r²SCAN puts Eu's filled 4f levels too high, which narrows the gap of a compound of divalent Eu or closes it, and its volume can be 5% too small. It also binds trivalent Eu too weakly, by about 0.6 eV for each Eu atom beyond its usual error, in our test against measurement.", "Beside the open 4f shell of trivalent Ce, Eu or Yb, the gap in r²SCAN usually opens at the 4f levels, and was 4 to 8 times too narrow in our tests on five oxides.", "r²SCAN can choose the wrong magnetic order, or give one to a crystal that really has none."], "caution": "Some of these results are doubtful; see the notes after them.", "values": {"electron_mass_mₑ": 19, "electron_masses_by_direction_mₑ": {"at 22° from the normal to the ab plane": 12, "along b": 18, "at 9° from [10−1]": "over 50"}, "electron_density_of_states_mass_mₑ": 10, "effective_density_of_conduction_states_at_300_K_per_cm3": 8.3e+20, "conduction_bottom_at": "zone-boundary point k = (0, 0, 0.5)", "distance_to_the_next_conduction_band_of_its_spin_eV": 3.71, "distance_to_the_conduction_bottom_of_the_other_spin_eV": 3.77, "hole_mass_mₑ": 7.0, "hole_masses_by_direction_mₑ": {"along b": 4.2, "at 12° from the normal to the bc plane": 7.6, "at 12° from c": 18}, "hole_density_of_states_mass_mₑ": 7.2, "effective_density_of_valence_states_at_300_K_per_cm3": 4.8e+20, "valence_top_at": "near k = (0.28, 0, −0.22)", "distance_to_the_next_valence_band_of_its_spin_eV": 0.07, "distance_to_the_valence_top_of_the_other_spin_eV": 0.45}, "structure": {"cell": {"a": 6.917, "b": 8.91, "c": 4.858, "beta": 101.21}, "sites": [["Eu", "2a", 0, 0, 0], ["Sc", "2a", 0, 0.6069, 0], ["Ge", "4c", 0.2245, 0.2898, 0.4151], ["O", "2b", 0, 0.2263, 0.5], ["O", "4c", 0.1066, 0.7961, 0.2686], ["O", "4c", 0.2069, 0.456, 0.2216], ["O", "4c", 0.2342, 0.6377, 0.7939]], "relaxed_in": "r²SCAN", "starting_structure": "a calculated one from the Alexandria database"}, "ground_state": {"method": "r²SCAN", "program": "dft", "energy_above_hull_meV_per_atom": 13, "magnetic_order": "ferromagnetic", "kind_of_order_is_decided_in_this_method": false}, "notes_on_the_results": {"notes": ["Electrons, whose edge lies at the zone-boundary point k = (0, 0, 0.5): 12.4 mₑ at 22° from the normal to the ab plane, 17.6 along b and 59 at 9° from [10−1], with a harmonic mean of 19.4. Their density-of-states mass, that of one band with both spins which would hold as many carriers as all their valleys do, is 10.3 mₑ. At the edge's own wavevector, the next band of its spin lies 4.71 eV higher. Among the states within 0.1 eV of the edge, that vertical distance falls to about 3.71 eV. The other spin's edge lies about 3.77 eV higher.", "HSE06 puts the conduction bottom at zone-boundary point k = (0, 1, 0), so the electrons' masses may differ from these.", "HSE06 puts the valence top at Γ, so the holes' masses may differ from these.", "The gap of these bands, 0.60 eV, is well under HSE06's, 3.46, so their edges may be other states than the real ones, or have other shapes.", "The remaining notes are on the crystal's structure and ground state.", "Its Eu has a moment of about 6 μB, which marks it as trivalent, or nearly so. The real trivalent ion has no moment in its ground state, since its orbital moment, which is left out here, cancels its spin. r²SCAN also puts its one empty majority-spin 4f level at or just above the Fermi level, which closes any real gap or makes it far too narrow.", "The magnetic order is undecided, since the lowest states are too close to rank with confidence.", "The gap depends on the order: in r²SCAN and on the same k-points, another state, with opposed spins and no net moment, has a gap that is 0.07 eV wider."], "on_the_method": {"known_error": "We have no test on magnets or on bands as narrow as its electrons' and holes', whose masses depend strongly on the functional, and whose real carriers often hop as small polarons."}}, "run_times": {"this_property": ["r²SCAN single point with band energies, 5 runs (11 atoms, 288 k-points, spin-polarised): from 19 s (bands at 2 k-points) to 85 s (bands at 320 k-points) on 16 vCPUs, summing to 3.6 min.", "BoltzTraP2, band interpolation and Boltzmann transport (11 atoms, 5 bands, 369 irreducible k-points): 4 s on 4 vCPUs (AMD EPYC).", "Together these used 59 vCPU-minutes."]}}